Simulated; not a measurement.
{"formula": "MgNiP", "space_group": "P-62m", "property": "Bader charges", "method": {"name": "r²SCAN, with Bader's analysis of the density", "program": "our DFT code", "known_error": "In our tests on over 100 crystals, our DFT code's and VASP's mean charges of an element differed by 0.01 e in the median, and by about 0.3 e at most, in perchlorates, where our DFT code's match a calculation with all the electrons."}, "notes": ["Sites are numbered by element in the order of the structure's list, and are given only where an element's atoms differ by 0.05 e or more.", "A Bader charge is not an oxidation state: in a salt it's usually smaller, and in an alloy it also counts how the atoms share the space.", "Our own script averages the atoms' charges, and gives any maximum of the density on a bond between two like atoms of a non-metal or metalloid to those atoms.", "Electrons between the atoms, as in an electride, count as an atom's unless the density has a maximum there."], "structure": {"cell": {"a": 6.106, "c": 3.725}, "sites": [["Mg", "3f", 0.4222, 0, 0], ["Ni", "3g", 0.7606, 0, 0.5], ["P", "1a", 0, 0, 0], ["P", "2d", "1/3", "2/3", 0.5]], "relaxed_in": "r²SCAN", "starting_structure": "a calculated one from the Alexandria database"}, "values": {"mean_charges_e": {"Mg": 1.66, "Ni": -0.14, "P": -1.52}, "charges_of_unlike_sites_e": {"P1": -1.15, "P2": -1.71}, "mean_basin_volumes_Å3": {"Mg": 5.2, "Ni": 13.2, "P": 21.7}}, "ground_state": {"method": "r²SCAN", "program": "our DFT code", "energy_above_hull_meV_per_atom": 47, "magnetic_order": "none"}, "notes_on_the_results": {"notes": ["The remaining notes are on the crystal's structure and ground state.", "Another structure of this formula, one from OQMD in space group Pnma, lies 24 meV per atom below the crystal."]}, "run_times": {"this_property": ["Our DFT code, r²SCAN single point with Bader charges (9 atoms, 832 k-points): 30 s on 4 vCPUs (Intel Xeon)."]}}